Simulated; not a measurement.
{"formula": "Sc4Rh2PdAg", "space_group": "R-3m", "property": "electric field gradients and quadrupole couplings", "method": {"name": "r²SCAN", "program": "our DFT code", "known_error": "In our tests on 74 crystals, 83 quadrupole couplings of various elements lay typically 10% from the measured ones, and within 25% four times in five, though small ones can be far off."}, "notes": ["The gradients are for atoms at rest. Vzz is the tensor's principal value of largest size. A coupling is the size of eQVzz/h, for the isotope's tabulated quadrupole moment Q (Stone, IAEA, INDC(NDS)-0833, 2021). A site's number counts its element's sites in the structure's order.", "The gradient at Pd is what is left of large parts that cancel. In our repeats of gradients over 0.3 × 10²¹ V/m² that passed our other checks, our DFT code's and VASP's sizes differed by over a quarter at 3 of 36 sites of Pd and 12 of 55 of Pt."], "caution": "Some of these results are doubtful; see the notes after them.", "structure": {"cell": {"a": 4.636, "c": 22.77}, "sites": [["Sc", "6c", 0, 0, 0.1228], ["Sc", "6c", 0, 0, 0.3731], ["Rh", "6c", 0, 0, 0.2503], ["Pd", "3a", 0, 0, 0], ["Ag", "3b", 0, 0, 0.5]], "relaxed_in": "r²SCAN", "starting_structure": "a calculated one from the Alexandria database"}, "values": {"sites": {"Sc1": {"Vzz_1e21_V_per_m2": -0.32, "asymmetry": 0.0, "Vzz_axis": "along c (along its bonds to Pd and Rh)", "isotope": "45Sc", "quadrupole_coupling_size_MHz": 1.69, "highest_NQR_line_MHz": 0.363}, "Sc2": {"Vzz_1e21_V_per_m2": 0.31, "asymmetry": 0.0, "Vzz_axis": "along c (along its bonds to Ag and Rh)", "isotope": "45Sc", "quadrupole_coupling_size_MHz": 1.63, "highest_NQR_line_MHz": 0.349}, "Rh": {"Vzz_1e21_V_per_m2": -0.54, "asymmetry": 0.0}, "Pd": {"Vzz_1e21_V_per_m2": 0.67, "asymmetry": 0.0, "isotope": "105Pd", "quadrupole_coupling_size_MHz": 10.6, "highest_NQR_line_MHz": 3.19}, "Ag": {"Vzz_1e21_V_per_m2": -0.67, "asymmetry": 0.0}}}, "ground_state": {"method": "r²SCAN", "program": "our DFT code", "energy_above_hull_meV_per_atom": 31, "magnetic_order": "none"}, "notes_on_the_results": {"notes": ["At Rh, Pd and Ag, a coarser mesh of k-points may change the gradient by up to a quarter, or by 0.04 × 10²¹ V/m² where it is small."]}, "run_times": {"this_property": ["Our DFT code, r²SCAN single point with electric field gradients (8 atoms, 2,916 k-points): 13 s on 16 vCPUs (AMD EPYC).", "Our DFT code, r²SCAN single point with electric field gradients (8 atoms, 1,372 k-points): 21 s on 4 vCPUs (AMD EPYC).", "Together these used 4.9 vCPU-minutes."]}}